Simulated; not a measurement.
{"series": "dissociative adsorption, as the crystal changes (reaction: H₂Se(g) → SeH* + H*; face: (001)-2×1; cover of the other sites: none; site: the two atoms of one dimer)", "what_changes": "the crystal", "about": "These values are gathered from the members' own records, and the series may have further members that aren't given here. A pair of members is compared in the methods that have both. The methods disagree on it if two put it in opposite orders, each by more than any stated margin, and it's otherwise too close to tell if one is within that margin. Signs are counted likewise. A percentage is null where the mean size is within the margin. Agreement between methods doesn't show that they're right.", "quantities": [{"quantity": "the reaction energy, in eV", "methods_and_checks": ["Plane-wave PAW DFT on slabs in the DFT code, with no zero-point terms. A learned potential proposed the structures, r²SCAN+rVV10 converged them, and any other method is a single point on those. This sort of step missed our check against measurements. Against 3 measured activation energies of hydrides' and HCl's sticking on Si(001) and Ge(001), with zero-point terms added and the lowest of our mechanisms for each, r²SCAN+rVV10 was off by 0.33 eV on average (98% of their mean size), and too low in each. On the same structures the error was 0.26 eV (77%) in HSE06-D3(BJ), 0.21 eV (62%) in rev-vdW-DF2, 0.19 eV (57%) in RPBE. An apparent activation energy of sticking is only a rough measure of the saddle's energy from the gas. RPBE has no dispersion term, so can put a state that dispersion binds, as it does a large adsorbed molecule, far too high. The methods' agreement is therefore also counted without it."], "members": [{"member": "Ge, at the two atoms of one dimer (bare Ge and bare Ge)", "r²SCAN+rVV10": -1.95, "HSE06-D3(BJ)": -1.98, "rev-vdW-DF2": -1.58, "RPBE": -1.2}, {"member": "Si, at the two atoms of one dimer (bare Si and bare Si)", "note": "Its own record lists a doubt.", "r²SCAN+rVV10": -2.76, "HSE06-D3(BJ)": -2.78, "rev-vdW-DF2": -2.51, "RPBE": -2.11}], "agreement": {"margin": 0.03, "all methods but RPBE": {"on_each_member's_sign": {"agree": 2, "disagree": 0}, "on_each_pair's_order": {"agree": 1, "disagree": 0}}, "all methods": {"on_each_member's_sign": {"agree": 2, "disagree": 0}, "on_each_pair's_order": {"agree": 1, "disagree": 0}}, "HSE06-D3(BJ) against r²SCAN+rVV10": {"on_each_member's_sign": {"agree": 2, "disagree": 0}, "on_each_pair's_order": {"agree": 1, "disagree": 0}, "mean_difference": -0.025, "mean_absolute_difference_as_percent_of_the_mean_size": 1.1, "mean_absolute_difference_in_changes_between_members_as_percent_of_their_mean_size": 1.2}, "rev-vdW-DF2 against r²SCAN+rVV10": {"on_each_member's_sign": {"agree": 2, "disagree": 0}, "on_each_pair's_order": {"agree": 1, "disagree": 0}, "mean_difference": 0.31, "mean_absolute_difference_as_percent_of_the_mean_size": 13.2, "mean_absolute_difference_in_changes_between_members_as_percent_of_their_mean_size": 14.8}, "RPBE against r²SCAN+rVV10": {"on_each_member's_sign": {"agree": 2, "disagree": 0}, "on_each_pair's_order": {"agree": 1, "disagree": 0}, "mean_difference": 0.7, "mean_absolute_difference_as_percent_of_the_mean_size": 29.7, "mean_absolute_difference_in_changes_between_members_as_percent_of_their_mean_size": 12.3}}}]}